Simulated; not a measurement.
{"formula": "CaYAgS3", "space_group": "C2/m", "property": "band gap", "method": {"name": "HSE06, without phonons or spin–orbit coupling, but for the values that name the coupling", "program": "dft", "known_error": "In our tests on 80 compounds of Cu or Ag, HSE06 missed the measured gap by 0.35 eV on average, and was usually too narrow."}, "notes": ["Coordinates of k are in the reciprocal axes of the conventional cell."], "structure": {"cell": {"a": 17.176, "b": 3.88, "c": 8.197, "beta": 103.94}, "sites": [["Ag", "4i", 0.0249, 0, 0.7146], ["Ca", "4i", 0.369, 0, 0.9288], ["Y", "4i", 0.3348, 0, 0.4094], ["S", "2a", 0, 0, 0], ["S", "2d", 0, 0.5, 0.5], ["S", "4i", 0.1711, 0, 0.3538], ["S", "4i", 0.1826, 0, 0.8327]], "relaxed_in": "r²SCAN", "starting_structure": "a calculated one from the Open Quantum Materials Database"}, "values": {"band_gap_eV": 1.59, "gap_type": "indirect", "valence_top_at": "Γ", "conduction_bottom_at": "zone-boundary point k = (1, 0, 0)", "least_direct_gap_eV": 1.63, "least_direct_gap_at": "zone-boundary point k = (1, 0, 0)", "band_gap_with_spin_orbit_eV": 1.58}, "ground_state": {"method": "r²SCAN", "program": "dft", "energy_above_hull_meV_per_atom": 45, "band_gap_eV": 0.99, "magnetic_order": "none"}, "notes_on_the_results": {"notes": ["The gap with spin–orbit coupling is HSE06's, less the 0.01 eV that the coupling takes from the gap in r²SCAN on this structure."]}, "run_times": {"this_property": ["HSE06 single point with band energies (12 atoms, 80 k-points, bands at 1 k-point): 41 s on 16 vCPUs (AMD EPYC).", "r²SCAN+SOC single point with band energies (12 atoms, 80 k-points, with a search for the band edges over many further k-points): 21 s on 16 vCPUs (AMD EPYC).", "Together these used 17 vCPU-minutes.", "Of these, the runs added for a study of the band edges with spin–orbit coupling (methods run: r²SCAN+SOC) used 5.6 vCPU-minutes.", "A calculation may also rest on runs that weren't added for it."]}}